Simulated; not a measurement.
{"formula": "SrYInCl6", "space_group": "P-31c", "property": "orbital make-up of the electronic states", "method": {"name": "r²SCAN+rVV10, with Löwdin's projections of the states", "program": "our DFT code", "known_error": "In our tests on 61 crystals, our DFT code and VASP agreed within 0.05 eV on a centre and 1 point on a share nine times in ten, but another choice of orbitals often changes a share by 10 to 60% of itself, and typically moves a centre by 0.1 eV, or by 0.3 for an early metal's d and 0.7 for a metal's p."}, "notes": ["Our DFT code projects the states on free atoms' orbitals, made orthogonal by Löwdin's method, and our own script averages over energy, so counts and shares are approximate.", "A shell's centre is the mean energy of the middle 80% of its filled states, over all its element's atoms, and its marks are the means around their 10% and 90% points. Its count includes its share of the bonds, so a formally empty shell has one too.", "Energies are from the valence-band top, and states are counted down to −17 eV. A shell may have gaps between its marks, so its centre is a mean and needn't be a level. Weight in a distant band can pull a mark far out, and the centre too.", "The shares of the highest filled and the lowest empty state are means over any states that are degenerate with them. Those within 0.3 eV can differ, since a flatter band nearby can outweigh that state.", "The rest of the states lies in shells that aren't named, such as most elements' outer s, or in no orbital, as between the atoms. Most metals' empty p shells aren't projected on, so their neighbours' counts and shares take in part of that weight.", "The empty d shell of Sr is projected on for the shares, and not for the counts.", "The d shells of Sr and Y are wide enough to take in part of the neighbours' states, so their weight in the filled states can be too high.", "These states are calculated without spin–orbit coupling, which would split In 5p.", "The remaining notes are on the crystal's structure and ground state.", "The gap of a halide in r²SCAN+rVV10 is typically 25 to 35% too narrow, by our tests."], "values": {"filled_shells": {"Y 4d": {"electrons_per_atom": 1.6, "centre_eV": null, "lower_mark_eV": null, "upper_mark_eV": -2.4}, "In 5s": {"electrons_per_atom": 2.0, "centre_eV": -1.81, "lower_mark_eV": -4.4, "upper_mark_eV": -0.3}, "In 5p": {"electrons_per_atom": 0.7, "centre_eV": null, "lower_mark_eV": null, "upper_mark_eV": -2.4}, "Cl 3p": {"electrons_per_atom": 5.6, "centre_eV": -2.72, "lower_mark_eV": -3.7, "upper_mark_eV": -1.9}}, "shares_within_0.3_eV_of_the_valence_band_top_percent": {"In 5s": 54, "Cl 3p": 40, "Y 4d": 2, "Sr 4d": 1, "the rest": 3}, "shares_within_0.3_eV_of_the_conduction_band_bottom_percent": {"Y 4d": 57, "In 5p": 27, "Cl 3p": 5, "Sr 4d": 4, "the rest": 7}, "shares_of_the_highest_filled_state_percent": {"In 5s": 52, "Cl 3p": 46, "the rest": 2}, "shares_of_the_lowest_empty_state_percent": {"Y 4d": 55, "In 5p": 34, "Sr 4d": 4, "Cl 3p": 2, "the rest": 5}}, "structure": {"cell": {"a": 7.307, "c": 12.51}, "sites": [["Sr", "2c", "1/3", "2/3", 0.25], ["Y", "2d", "2/3", "1/3", 0.25], ["In", "2b", 0, 0, 0], ["Cl", "12i", 0.0251, 0.3811, 0.6298]], "relaxed_in": "r²SCAN+rVV10", "starting_structure": "a calculated one from the Alexandria database"}, "ground_state": {"method": "r²SCAN+rVV10", "program": "our DFT code", "energy_above_hull_meV_per_atom": 60, "magnetic_order": "none"}, "notes_on_the_results": {"notes": ["Part of Y 4d lies far down, among the s bands, which pull its lower mark down to −14.8 eV, and can pull its centre too, which comes out at −4.71 eV, so neither is given as a value.", "Part of In 5p lies far down, among the s bands, which pull its lower mark down to −14.8 eV, and can pull its centre too, which comes out at −5.47 eV, so neither is given as a value."]}, "run_times": {"this_property": ["Our DFT code, r²SCAN+rVV10 single point with density of states, 2 runs (18 atoms, 48 k-points, 405-point k-mesh for the density of states): 18 to 20 s each on 16 vCPUs (AMD EPYC).", "Of these, the runs added for the analysis of the shells (methods run: r²SCAN+rVV10) used 4.8 vCPU-minutes.", "Of these, the runs added for the analysis of the band edges (methods run: r²SCAN+rVV10) used 5.3 vCPU-minutes.", "A calculation may also rest on runs that weren't added for it."]}}